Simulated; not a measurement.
{"formula": "Na6PtGe2", "space_group": "R-3m", "property": "plasma frequency and Fermi velocity", "method": {"name": "r²SCAN", "program": "The DFT code and BoltzTraP2 26.3.1", "known_error": "In our tests on 28 metals, its plasma frequencies missed the measured ones by 13% in the median and were mostly too high, most of all in the magnets Fe and FeSn, at 1.7 and 2.6 times the measured."}, "notes": ["BoltzTraP2 interpolated the bands from 290 irreducible k-points. The sums over the Fermi surface are at 300 K, without spin–orbit coupling. The plasma frequency is Drude's, unscreened. All electrons are taken to have one mean free path λ, which isn't calculated. Correlations that make electrons heavier are left out."], "values": {"plasma_frequency_eV": 2.29, "rms_fermi_velocity_1e5_m_per_s": 5.0, "resistivity_times_mean_free_path_1e-16_ohm_m2": 47.4, "lowest_plasma_frequency_eV": 1.36, "highest_plasma_frequency_eV": 2.63, "resistivity_times_mean_free_path_along_best_axis_1e-16_ohm_m2": 35.8, "resistivity_times_mean_free_path_along_worst_axis_1e-16_ohm_m2": 137}, "structure": {"cell": {"a": 5.132, "c": 28.503}, "sites": [["Na", "6c", 0, 0, 0.1909], ["Na", "6c", 0, 0, 0.3044], ["Na", "6c", 0, 0, 0.415], ["Pt", "3a", 0, 0, 0], ["Ge", "6c", 0, 0, 0.0836]], "relaxed_in": "r²SCAN", "starting_structure": "a calculated one from the Alexandria database"}, "ground_state": {"method": "r²SCAN", "program": "dft", "energy_above_hull_meV_per_atom": 14, "magnetic_order": "none"}, "notes_on_the_results": {"notes": ["The plasma frequency is 2.63 eV in the ab plane and 1.36 along c, with a root mean square of 2.29. On their own k-mesh, these sums have 0.19 states per eV and atom at the Fermi level.", "The resistivity times λ is 35.8 × 10⁻¹⁶ Ω m² in the ab plane and 137 along c, with a harmonic mean of 47.4."]}, "run_times": {"this_property": ["r²SCAN single point with band energies (9 atoms, 256 k-points, bands at 48 k-points): 16 s on 4 vCPUs (Intel Xeon).", "r²SCAN single point with band energies, 4 runs (9 atoms, 256 k-points): from 5 s (bands at 290 k-points) to 16 s (bands at 320 k-points) on 16 vCPUs, summing to 37 s.", "BoltzTraP2, band interpolation and Boltzmann transport, 3 runs (9 atoms, 5 bands): from 3 s (48 irreducible k-points) to 5 s (290 irreducible k-points) on 4 vCPUs (Intel Xeon), summing to 12 s.", "Together these used 12 vCPU-minutes."]}}